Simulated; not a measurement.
{"material": "amorphous Y₀.₉B₀.₁O₁.₂₉N₀.₁₄ on 4H-SiC", "family": "amorphous insulators on GaN and silicon carbide", "design": {"channel": "4H-SiC", "host": "Y", "guest": "B", "share": 0.1, "nitrogen": 0.1}, "what": "one cell of amorphous Y₀.₉B₀.₁O₁.₂₉N₀.₁₄", "formula": "Y38B4N6O54", "method": "Quenched from the melt with the learned potential PET-MAD, which also gave the vibrations, and relaxed with its cell in r²SCAN (our DFT code). The gap with vibrations is from one snapshot, so its difference from the gap at rest is noisy. A gap is at Γ. It passes over one filled level for every 20 anions, and up to as many empty ones that are spread over fewer than ten atoms. The optical permittivity is from r²SCAN in VASP.", "check_against_measurements": {"summary": "Barriers for holes were compared with 18 photoemission values from three groups, mostly of simple oxides on GaN. A change of insulator within one group's values was 0.63 eV off, against 1.03 eV for predicting no change, but among the metal oxides alone it was hardly better than predicting no change. Barriers for electrons failed the same check (1.6 eV off, no better than no change), and oxynitrides, the interface's own dipole and the other properties are unchecked.", "properties": {"barrier for holes": {"bar": "missed, with an error in a change of 0.63 eV, where 0.5 was allowed and predicting no change gives 1.03", "least_change_taken_as_resolved": "0.65 eV"}}, "failed": {"barrier for electrons": "an error in a change of 1.63 eV, against a bar of 0.50 and 1.60 for predicting no change"}}, "known_limit": "Against 12 measured cases on GaN and SiC, ten of this method's conduction edges were within about 0.8 eV, as often high as low. MgO's was about 3 eV too low, and that of an oxide of Al and Ti 1.5 eV too high. So a change in the barrier for electrons between insulators was no better than predicting none.", "caveats": ["By our own rule, a cell is partly crystallised if its cations' strongest Bragg peak is over half a perfect crystal's. Glassy ones have 0.15 to 0.4 of it, and some lie between.", "The hybrid's gaps of these glasses can miss those of real films by about 2 eV either way. Silica's is 9.9 eV against a measured 8.9 (Afanas'ev and Stesmans, 2000), and MgO's barriers on GaN are 2.3 eV for holes and 0.1 for electrons, against a measured 1.2 and 2.8 (Supardan and colleagues, 2019)."], "quench_ps": 13.8, "partly_crystallised": false, "density_g_cm3": 4.735, "optical_permittivity_zz": 3.841, "gap_ev": {"r2scan": 3.318, "hse06": 4.146, "dielectric_dependent_pbe0": 4.948, "dielectric_dependent_pbe0_with_vibrations": 4.955}, "cations": {"B": {"anions_around": 2.75, "median_bond_angstrom": 1.381}, "Y": {"anions_around": 5.974, "median_bond_angstrom": 2.291}}, "largest_force_left_ev_angstrom": 0.026, "structure_from_learned_potential": {"lattice_angstrom": [[11.571, 0.0, 0.0], [0.0, 11.571, 0.0], [0.0, 0.0, 11.571]], "sites_fractional": [["O", 0.5179, 0.166, 0.0309], ["Y", 0.8601, 0.3377, 0.1795], ["Y", 0.8921, 0.7037, 0.6363], ["Y", 0.333, 0.0013, 0.6586], ["O", 0.6041, 0.6769, 0.4906], ["O", 0.7679, 0.9903, 0.0987], ["Y", 0.0882, 0.4752, 0.6757], ["Y", 0.3957, 0.2929, 0.1333], ["Y", 0.3912, 0.3214, 0.627], ["Y", 0.4084, 0.8117, 0.8886], ["O", 0.4847, 0.9039, 0.5163], ["O", 0.4207, 0.6554, 0.9866], ["Y", 0.2136, 0.2352, 0.8884], ["Y", 0.0597, 0.6552, 0.3859], ["O", 0.4856, 0.5071, 0.2505], ["O", 0.1693, 0.6294, 0.0095], ["O", 0.9675, 0.0334, 0.5442], ["O", 0.3038, 0.3173, 0.2995], ["Y", 0.0555, 0.1803, 0.6382], ["O", 0.9375, 0.5676, 0.7763], ["Y", 0.5772, 0.0522, 0.453], ["B", 0.5969, 0.0073, 0.796], ["O", 0.7506, 0.2294, 0.305], ["O", 0.6879, 0.7422, 0.193], ["N", 0.1932, 0.0991, 0.7498], ["Y", 0.6577, 0.1382, 0.1574], ["O", 0.282, 0.9941, 0.3101], ["Y", 0.6362, 0.3982, 0.3376], ["O", 0.4937, 0.4168, 0.0073], ["Y", 0.8304, 0.6145, 0.1508], ["N", 0.9177, 0.4617, 0.0294], ["O", 0.8858, 0.704, 0.4344], ["Y", 0.1658, 0.7764, 0.1379], ["N", 0.9651, 0.8397, 0.7656], ["O", 0.4897, 0.9583, 0.7735], ["O", 0.8893, 0.1649, 0.7475], ["O", 0.8194, 0.7012, 0.9729], ["Y", 0.8429, 0.9783, 0.6897], ["O", 0.0323, 0.86, 0.0239], ["Y", 0.2542, 0.7095, 0.6491], ["N", 0.7517, 0.4039, 0.5294], ["Y", 0.7047, 0.8509, 0.0097], ["Y", 0.5877, 0.7933, 0.6459], ["O", 0.7051, 0.6345, 0.7196], ["Y", 0.7271, 0.254, 0.6728], ["O", 0.075, 0.3209, 0.7969], ["B", 0.2175, 0.0514, 0.0414], ["O", 0.0749, 0.6414, 0.5807], ["O", 0.2556, 0.9377, 0.034], ["B", 0.8653, 0.3859, 0.5239], ["O", 0.685, 0.9286, 0.8189], ["N", 0.9756, 0.3532, 0.5342], ["Y", 0.9504, 0.0262, 0.103], ["O", 0.1655, 0.5122, 0.3158], ["O", 0.784, 0.486, 0.2767], ["O", 0.4195, 0.1478, 0.5536], ["O", 0.6169, 0.1229, 0.7844], ["O", 0.0139, 0.6532, 0.1897], ["O", 0.3176, 0.6587, 0.477], ["Y", 0.0998, 0.4808, 0.1264], ["O", 0.7612, 0.8473, 0.5834], ["O", 0.5639, 0.3611, 0.7014], ["O", 0.8684, 0.1941, 0.0539], ["O", 0.377, 0.7886, 0.2144], ["O", 0.6338, 0.3469, 0.1394], ["Y", 0.4125, 0.9822, 0.1557], ["Y", 0.9994, 0.6937, 0.9139], ["Y", 0.3183, 0.5173, 0.9216], ["Y", 0.5115, 0.6695, 0.1485], ["O", 0.0331, 0.3286, 0.2291], ["O", 0.6557, 0.5366, 0.0493], ["Y", 0.1097, 0.976, 0.4147], ["Y", 0.3447, 0.8236, 0.3989], ["O", 0.2459, 0.38, 0.0349], ["Y", 0.6108, 0.5202, 0.5986], ["O", 0.2264, 0.5605, 0.7652], ["Y", 0.5472, 0.2769, 0.8801], ["O", 0.522, 0.8732, 0.0351], ["O", 0.7145, 0.9699, 0.3544], ["Y", 0.3348, 0.1556, 0.3818], ["Y", 0.8452, 0.0918, 0.4019], ["O", 0.1572, 0.1607, 0.4632], ["Y", 0.3486, 0.4978, 0.3861], ["N", 0.4998, 0.1185, 0.2772], ["O", 0.981, 0.0282, 0.2831], ["O", 0.4405, 0.7099, 0.7283], ["O", 0.3658, 0.3184, 0.8211], ["O", 0.2561, 0.852, 0.786], ["O", 0.1125, 0.087, 0.9957], ["Y", 0.1097, 0.9443, 0.8466], ["O", 0.148, 0.8055, 0.3273], ["O", 0.7253, 0.1112, 0.5554], ["O", 0.7395, 0.3499, 0.8509], ["Y", 0.9111, 0.2945, 0.9031], ["Y", 0.7267, 0.7816, 0.3899], ["B", 0.5959, 0.4369, 0.069], ["O", 0.4917, 0.4157, 0.4829], ["O", 0.234, 0.891, 0.5445], ["Y", 0.1198, 0.3378, 0.3903], ["O", 0.2917, 0.1332, 0.0804], ["O", 0.236, 0.3985, 0.5471], ["Y", 0.7681, 0.5408, 0.8759]]}, "structure_after_r2scan": {"lattice_angstrom": [[11.662, 0.491, -0.018], [0.491, 11.58, 0.105], [-0.018, 0.105, 11.37]], "sites_fractional": [["O", 0.5276, 0.1609, 0.0323], ["Y", 0.8573, 0.3284, 0.1805], ["Y", 0.8926, 0.7045, 0.6301], ["Y", 0.3358, 0.0021, 0.6563], ["O", 0.5825, 0.7067, 0.4836], ["O", 0.774, 0.982, 0.0993], ["Y", 0.0907, 0.4744, 0.6764], ["Y", 0.3956, 0.2799, 0.1333], ["Y", 0.3934, 0.33, 0.6327], ["Y", 0.4129, 0.8021, 0.8859], ["O", 0.4936, 0.9245, 0.5296], ["O", 0.3701, 0.6723, 0.0155], ["Y", 0.2186, 0.229, 0.8881], ["Y", 0.0481, 0.6654, 0.365], ["O", 0.4857, 0.5125, 0.2553], ["O", 0.1541, 0.6134, 0.0009], ["O", 0.9754, 0.0297, 0.5452], ["O", 0.3008, 0.3194, 0.2974], ["Y", 0.0527, 0.1796, 0.6359], ["O", 0.944, 0.5725, 0.7757], ["Y", 0.5797, 0.0684, 0.4619], ["B", 0.5918, 0.0138, 0.7944], ["O", 0.749, 0.2288, 0.3116], ["O", 0.6836, 0.7444, 0.1931], ["N", 0.1912, 0.0932, 0.7502], ["Y", 0.6615, 0.1316, 0.1685], ["O", 0.2951, 0.9906, 0.319], ["Y", 0.6364, 0.3999, 0.3454], ["O", 0.4842, 0.4205, 0.0138], ["Y", 0.8205, 0.6057, 0.1481], ["N", 0.908, 0.4504, 0.0254], ["O", 0.8752, 0.7018, 0.4278], ["Y", 0.1948, 0.7611, 0.1207], ["N", 0.9716, 0.8392, 0.764], ["O", 0.4891, 0.9611, 0.7799], ["O", 0.8909, 0.1628, 0.7472], ["O", 0.8094, 0.699, 0.967], ["Y", 0.8462, 0.9839, 0.6885], ["O", 0.049, 0.8534, 0.0175], ["Y", 0.2365, 0.7087, 0.643], ["N", 0.742, 0.4192, 0.5344], ["Y", 0.7018, 0.8538, 0.0094], ["Y", 0.6031, 0.8086, 0.6592], ["O", 0.7147, 0.6397, 0.7035], ["Y", 0.7243, 0.269, 0.671], ["O", 0.0743, 0.3186, 0.7949], ["B", 0.2196, 0.0455, 0.0417], ["O", 0.0757, 0.6442, 0.569], ["O", 0.2628, 0.9303, 0.0399], ["B", 0.8571, 0.4021, 0.5292], ["O", 0.6864, 0.9336, 0.8148], ["N", 0.9702, 0.3691, 0.539], ["Y", 0.9542, 0.0123, 0.1021], ["O", 0.1604, 0.5163, 0.3094], ["O", 0.7778, 0.4801, 0.2755], ["O", 0.4164, 0.1564, 0.5588], ["O", 0.6049, 0.128, 0.7752], ["O", 0.9951, 0.6464, 0.1768], ["O", 0.3384, 0.6464, 0.4938], ["Y", 0.0883, 0.4719, 0.1205], ["O", 0.7629, 0.8583, 0.5785], ["O", 0.5582, 0.3821, 0.7113], ["O", 0.8692, 0.1838, 0.0565], ["O", 0.4003, 0.7924, 0.2353], ["O", 0.6382, 0.3445, 0.1348], ["Y", 0.416, 0.975, 0.1644], ["Y", 0.9921, 0.6988, 0.9177], ["Y", 0.311, 0.5156, 0.9284], ["Y", 0.5145, 0.6688, 0.1477], ["O", 0.0299, 0.3294, 0.2323], ["O", 0.6425, 0.5362, 0.0408], ["Y", 0.1259, 0.9708, 0.4049], ["Y", 0.3902, 0.8083, 0.4232], ["O", 0.2418, 0.3733, 0.0311], ["Y", 0.5785, 0.5477, 0.6058], ["O", 0.2387, 0.55, 0.7555], ["Y", 0.5529, 0.2803, 0.8857], ["O", 0.5205, 0.8565, 0.0326], ["O", 0.7116, 0.9817, 0.3477], ["Y", 0.3305, 0.1566, 0.386], ["Y", 0.8481, 0.084, 0.4043], ["O", 0.1525, 0.1609, 0.4607], ["Y", 0.3429, 0.4945, 0.3813], ["N", 0.4944, 0.1238, 0.2771], ["O", 0.9838, 0.0289, 0.2823], ["O", 0.4744, 0.6964, 0.7363], ["O", 0.3698, 0.305, 0.826], ["O", 0.2615, 0.8432, 0.7828], ["O", 0.1125, 0.084, 0.9977], ["Y", 0.112, 0.9408, 0.8441], ["O", 0.1452, 0.803, 0.3038], ["O", 0.7292, 0.1205, 0.5574], ["O", 0.7442, 0.3492, 0.8489], ["Y", 0.9155, 0.2823, 0.9045], ["Y", 0.7171, 0.7917, 0.384], ["B", 0.5901, 0.4367, 0.0682], ["O", 0.4909, 0.4166, 0.4863], ["O", 0.2494, 0.8827, 0.5415], ["Y", 0.1142, 0.3461, 0.394], ["O", 0.2939, 0.1252, 0.0737], ["O", 0.2333, 0.3958, 0.544], ["Y", 0.7753, 0.5382, 0.8695]]}, "run_times": ["r²SCAN and HSE06 on the channel's crystal in our DFT code (8 atoms): 8 s on 16 vCPUs (Intel Xeon).", "melt, quench and vibrations of the glass with PET-MAD, 6 runs (102 atoms): 840 to 2,769 s each on 4 vCPUs (AMD EPYC, Intel Xeon).", "r²SCAN relaxation of the glass in our DFT code, 6 runs (102 atoms): 147 to 374 s each on 16 vCPUs (AMD EPYC, Intel Xeon).", "levels of the glass in our DFT code, once with HSE06 and twice with dielectric-dependent PBE0, 6 runs (102 atoms): 163 to 333 s each on 16 vCPUs (AMD EPYC, Intel Xeon).", "melt and quench of the insulator on the channel with PET-MAD, 10 runs (274 atoms): 671 to 1,818 s each on 16 vCPUs (AMD EPYC, Intel Xeon).", "r²SCAN relaxation of the stack in our DFT code, 10 runs (370 atoms): 213 to 967 s each on 16 vCPUs (AMD EPYC, Intel Xeon)."]}